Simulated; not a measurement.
{"formula": "K2Si2O5", "space_group": "Cc", "property": "relaxed structure and ground state", "method": {"name": "r²SCAN", "program": "dft", "in_general": "The crystal is relaxed with density functional theory in a plane-wave PAW code, using r²SCAN, a meta-GGA functional, with spin. DFT starts from a learned potential's guess (PET-MAD or PET-OMat) where that lies near the starting structure, and from the starting structure too where the guess goes far. A few collinear magnetic orders are tried wherever a moment survives, and the relaxation keeps the starting symmetry unless such an order lowers it. All this is at 0 K, for perfectly ordered crystals, without zero-point energy, spin–orbit coupling, a Hubbard U or long-range dispersion forces."}, "values": {"volume_Å3_per_atom": 15.32, "density_g_per_cm3": 2.58, "formation_energy_eV_per_atom": -2.735, "cohesive_energy_eV_per_atom": 5.54, "band_gap_eV": 5.09, "least_direct_gap_eV": 5.09, "magnetic_order": "none"}, "structure": {"cell": {"a": 16.445, "b": 11.258, "c": 9.958, "beta": 116.19}, "sites": [["K", "4a", 0, 0.015, 0], ["K", "4a", 0.0221, 0.2366, 0.7626], ["K", "4a", 0.0611, 0.4768, 0.9441], ["K", "4a", 0.1587, 0.2236, 0.6012], ["K", "4a", 0.3106, 0.2318, -0.0035], ["K", "4a", 0.363, 0.2413, 0.4082], ["Si", "4a", 0.1046, 0.2713, 0.2158], ["Si", "4a", 0.2007, 0.0269, 0.3541], ["Si", "4a", 0.2205, 0.4839, 0.8026], ["Si", "4a", 0.3284, 0.0175, 0.7001], ["Si", "4a", 0.3416, 0.4823, 0.6433], ["Si", "4a", 0.446, 0.2525, 0.8028], ["O", "4a", 0.0404, 0.298, 0.3023], ["O", "4a", 0.047, 0.2432, 0.0455], ["O", "4a", 0.1199, 0.058, 0.7625], ["O", "4a", 0.1614, 0.3804, 0.8191], ["O", "4a", 0.1658, 0.3915, 0.2402], ["O", "4a", 0.1791, 0.1705, 0.3202], ["O", "4a", 0.2374, 0.015, 0.5372], ["O", "4a", 0.2557, 0.4411, 0.677], ["O", "4a", 0.2907, 0.0039, 0.828], ["O", "4a", 0.3086, 0.4815, 0.4605], ["O", "4a", 0.3647, 0.1558, 0.7126], ["O", "4a", 0.3818, 0.3959, 0.22], ["O", "4a", 0.4004, 0.0818, 0.2235], ["O", "4a", 0.4155, 0.3716, 0.6954], ["O", "4a", 0.4641, 0.2762, 0.9689]], "relaxed_in": "r²SCAN", "starting_structure": "a measured one from the Crystallography Open Database", "before_relaxation": {"space_group": "Cc", "cell": {"a": 16.322, "b": 11.243, "c": 9.919, "beta": 115.97}, "sites": [["K", "4a", 0, 0.0149, 0], ["K", "4a", 0.0161, 0.2396, 0.7638], ["K", "4a", 0.0547, 0.4792, 0.95], ["K", "4a", 0.1553, 0.2254, 0.6055], ["K", "4a", 0.3037, 0.2333, 0.0013], ["K", "4a", 0.3578, 0.2432, 0.4129], ["Si", "4a", 0.1009, 0.27, 0.2184], ["Si", "4a", 0.1951, 0.0246, 0.3571], ["Si", "4a", 0.2157, 0.486, 0.8062], ["Si", "4a", 0.3231, 0.0186, 0.7031], ["Si", "4a", 0.3374, 0.4822, 0.6475], ["Si", "4a", 0.4413, 0.2522, 0.8048], ["O", "4a", 0.0373, 0.2969, 0.3052], ["O", "4a", 0.0428, 0.2431, 0.0485], ["O", "4a", 0.1147, 0.0592, 0.7687], ["O", "4a", 0.1551, 0.384, 0.8209], ["O", "4a", 0.1637, 0.3885, 0.2445], ["O", "4a", 0.1739, 0.1672, 0.3204], ["O", "4a", 0.2318, 0.0157, 0.5409], ["O", "4a", 0.2513, 0.4411, 0.6821], ["O", "4a", 0.2847, 0.0087, 0.8315], ["O", "4a", 0.3049, 0.4824, 0.4651], ["O", "4a", 0.3608, 0.1557, 0.713], ["O", "4a", 0.3781, 0.3965, 0.2247], ["O", "4a", 0.3949, 0.0816, 0.2278], ["O", "4a", 0.411, 0.3718, 0.6987], ["O", "4a", 0.4587, 0.2742, 0.9705]]}}, "measured": ["Measured at 150 K: a = 16.322 Å, b = 11.243 Å, c = 9.919 Å and β = 115.97° (Acta Crystallographica B, 1998; COD 2003026). The relaxed volume is 1.1% larger. In the measured cell, the relaxed fractional coordinates put every atom within 0.10 Å of its measured place."], "notes_on_the_results": {"notes": ["Relaxed K₂Si₂O₅: space group Cc, 54 atoms in the primitive cell, 15.32 Å³ per atom, 2.58 g/cm³", "Neighbours: K1 has 7 O at 2.62 to 3.16 Å [4 more O at 3.69 to 3.77 Å]. K2 has 6 O at 2.58 to 2.76 Å [KO₆ octahedron, angles 82 to 103°]. K3 has 6 O at 2.67 to 3.15 Å and 1 K at 3.16 Å [1 more O at 3.52 Å]. K4 has 8 O at 2.71 to 3.16 Å [1 more O at 3.41 Å]. K5 has 7 O at 2.68 to 3.25 Å [1 more O at 3.43 Å]. K6 has 9 O at 2.67 to 3.37 Å [2 more O at 3.74 to 3.84 Å]. Si1, Si2, Si3, Si4, Si5 and Si6 have 4 O at 1.56 to 1.66 Å [SiO₄ tetrahedron, angles 100 to 118°]. O1, O6, O7, O8, O9 and O11 have 2 Si at 1.65 to 1.66 Å (133 to 147° apart) and 2 K at 2.84 to 3.17 Å. O2, O4, O12, O13 and O15 have 1 Si at 1.57 Å and 4 K at 2.62 to 2.87 Å. O3 has 1 Si at 1.56 Å and 3 K (1 at 2.58, 1 at 2.62 and 1 at 2.71 Å). O5 has 2 Si at 1.63 and 1.64 Å (165° apart) and 2 K at 2.85 and 3.37 Å. O10 and O14 have 2 Si at 1.65 to 1.66 Å (141 to 142° apart) and 3 K at 2.97 to 3.25 Å. The shortest Si–Si distance is 3.05 Å and K–Si 3.37 Å.", "Formation energy: −2.735 eV per atom, from bcc K (space group Im-3m), Si (space group Fd-3m) and O₂ molecules.", "Cohesive energy: 5.54 eV per atom, from free atoms. The elements' own are K 0.85, Si 4.67, O 2.84. The calculated values leave out spin–orbit coupling, which hardly changes the cohesive energy of this crystal, though the value then rounds to 5.53. That estimate has only the changes in the elements' own cohesive energies.", "Magnetism: no moments survive from a start with parallel spins.", "Band gap (r²SCAN): 5.09 eV, direct, at Γ."]}, "run_times": {"this_calculation": ["The learned potential PET-MAD, first guess at the structure, which DFT may not use (54 atoms): 21 s on 4 vCPUs (AMD EPYC).", "r²SCAN single point, 2 runs (54 atoms): 43 s (12 k-points, spin-polarised) and 60 s (48 k-points) on 4 vCPUs (AMD EPYC).", "r²SCAN relaxation (54 atoms, 12 k-points, 6 steps): 76 s on 4 vCPUs (Intel Xeon 6975P-C).", "r²SCAN single point with band energies, 2 runs (54 atoms, 12 k-points): 17 s (bands at 5 k-points) and 2.9 min (bands at 58 k-points) on 16 vCPUs.", "Together these used 64 vCPU-minutes."]}}